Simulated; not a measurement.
{"formula": "ScPt2In", "space_group": "P4/mmm", "property": "plasma frequency and Fermi velocity", "method": {"name": "r²SCAN", "program": "The DFT code and BoltzTraP2 26.3.1", "known_error": "In our tests on 28 metals, its plasma frequencies missed the measured ones by 13% in the median and were mostly too high, most of all in the magnets Fe and FeSn, at 1.7 and 2.6 times the measured."}, "notes": ["BoltzTraP2 interpolated the bands from 1140 irreducible k-points. The sums over the Fermi surface are at 300 K, without spin–orbit coupling. The plasma frequency is Drude's, unscreened. All electrons are taken to have one mean free path λ, which isn't calculated. Correlations that make electrons heavier are left out."], "caution": "The crystal's structure or ground state is in some doubt; see the notes after the results.", "structure": {"cell": {"a": 3.452, "c": 5.921}, "sites": [["Sc", "1a", 0, 0, 0], ["Pt", "2h", 0.5, 0.5, 0.2478], ["In", "1b", 0, 0, 0.5]], "relaxed_in": "r²SCAN", "starting_structure": "a calculated one from the Alexandria database"}, "values": {"plasma_frequency_eV": 5.09, "rms_fermi_velocity_1e5_m_per_s": 6.61, "resistivity_times_mean_free_path_1e-16_ohm_m2": 13.1, "lowest_plasma_frequency_eV": 1.8, "highest_plasma_frequency_eV": 6.1, "resistivity_times_mean_free_path_along_best_axis_1e-16_ohm_m2": 9.22, "resistivity_times_mean_free_path_along_worst_axis_1e-16_ohm_m2": 88.5}, "ground_state": {"method": "r²SCAN", "program": "dft", "energy_above_hull_meV_per_atom": 43, "magnetic_order": "none"}, "notes_on_the_results": {"notes": ["The plasma frequency is 6.10 eV in the ab plane and 1.80 along c, with a root mean square of 5.09. On their own k-mesh, these sums have 0.40 states per eV and atom at the Fermi level.", "The resistivity times λ is 9.22 × 10⁻¹⁶ Ω m² in the ab plane and 88.5 along c, with a harmonic mean of 13.1.", "The remaining notes are on the crystal's structure and ground state.", "The crystal's relaxation began in space group Pmmm with 4 atoms in the primitive cell, and ended within 0.03 Å of the higher symmetry of space group P4/mmm.", "The crystal lies 43 meV per atom above another structure of this formula, one from our own calculations in space group Pmma.", "Another structure of this formula, one from the Materials Project in space group Fm-3m, lies 32 meV per atom below the crystal."]}, "run_times": {"this_property": ["r²SCAN single point with band energies, 4 runs (4 atoms, 630 k-points): from 15 s (bands at 183 k-points) to 23 s (bands at 320 k-points) on 4 vCPUs (Intel Xeon), summing to 80 s.", "r²SCAN single point with band energies (4 atoms, 630 k-points, bands at 1,140 k-points): 7 s on 16 vCPUs (Intel Xeon).", "BoltzTraP2, band interpolation and Boltzmann transport, 3 runs (4 atoms, 3 bands): from 6 s (183 irreducible k-points) to 12 s (1,140 irreducible k-points) on 4 vCPUs (AMD EPYC), summing to 29 s.", "Together these used 9.1 vCPU-minutes."]}}